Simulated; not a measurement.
{"formula": "TlZnCrF6", "space_group": "P312", "property": "orbital make-up of the electronic states", "method": {"name": "r²SCAN+U (U = 1 eV on Cr), with Löwdin's projections of the states", "program": "our DFT code", "known_error": "In our tests on eleven compounds of Cr to Ni, VASP's U, which acts on other orbitals than our DFT code's, gave the d states 1 to 9 points more of the valence edge, in one made the lowest empty state another band's, and moved the d states' centre up by up to 0.4 eV and the anion's p down by up to 0.6 in the five where those were compared, while another choice of orbitals often changes a share by 10 to 60% of itself."}, "notes": ["Our DFT code projects the states on free atoms' orbitals, made orthogonal by Löwdin's method, and our own script averages over energy, so counts and shares are approximate.", "A shell's centre is the mean energy of the middle 80% of its filled states, over all its element's atoms, and its marks are the means around their 10% and 90% points. Its count includes its share of the bonds, so a formally empty shell has one too.", "What a shell has below the lowest energy that is counted, as in the 2s bands of N, O and F, is left out, so its count can be short.", "In our tests against measurement (in arXiv:1505.05245 and arXiv:2007.11150), r²SCAN put the d states of Zn and Cd 1.6 to 3.2 eV too high.", "Energies are from the valence-band top, and states are counted down to −12 eV, or −17 for Tl 6s and Zn 3d. A shell may have gaps between its marks, so its centre is a mean and needn't be a level. Weight in a distant band can pull a mark far out, and the centre too.", "The U lowers the filled states of the shell that it acts on and raises the empty ones, so these figures depend on its size.", "The shares of the highest filled and the lowest empty state are means over any states that are degenerate with them. Those within 0.3 eV can differ, since a flatter band nearby can outweigh that state.", "The rest of the states lies in shells that aren't named, such as most elements' outer s, or in no orbital, as between the atoms. Most metals' empty p shells aren't projected on, so their neighbours' counts and shares take in part of that weight.", "These states are calculated without spin–orbit coupling, which would split Tl 6p.", "The remaining notes are on the crystal's structure and ground state.", "In our tests on five chlorides and bromides, the gap in r²SCAN with a U was up to 1.5 eV too narrow. We have tested no fluoride, whose gap may be several eV too narrow.", "r²SCAN+U can choose the wrong magnetic order, or give one to a crystal that really has none."], "caution": "The crystal's structure or ground state is in some doubt; see the notes after the results.", "values": {"filled_shells": {"Tl 6s": {"electrons_per_atom": 1.9, "centre_eV": -2.04, "lower_mark_eV": -5.1, "upper_mark_eV": -0.8}, "Tl 6p": {"electrons_per_atom": 0.3, "centre_eV": -3.86, "lower_mark_eV": -5.5, "upper_mark_eV": -1.3}, "Zn 3d": {"electrons_per_atom": 10.0, "centre_eV": -4.15, "lower_mark_eV": -5.6, "upper_mark_eV": -2.0}, "Cr 3d": {"electrons_per_atom": 3.9, "centre_eV": -2.14, "lower_mark_eV": -5.5, "upper_mark_eV": -0.2}, "F 2p": {"electrons_per_atom": 5.7, "centre_eV": -3.87, "lower_mark_eV": -5.6, "upper_mark_eV": -2.1}}, "shares_within_0.3_eV_of_the_valence_band_top_percent": {"Cr 3d": 61, "F 2p": 30, "Tl 6s": 5, "Zn 3d": 1, "Tl 6p": 1, "the rest": 3}, "shares_within_0.3_eV_of_the_conduction_band_bottom_percent": {"Cr 3d": 70, "F 2p": 17, "Tl 6p": 6, "the rest": 7}, "shares_of_the_highest_filled_state_percent": {"Cr 3d": 51, "F 2p": 33, "Tl 6s": 11, "Zn 3d": 1, "the rest": 3}, "shares_of_the_lowest_empty_state_percent": {"Cr 3d": 67, "Tl 6p": 12, "F 2p": 12, "the rest": 9}, "other_spins_edge_below_the_valence_band_top_eV": 0.68, "other_spins_edge_above_the_conduction_band_bottom_eV": 0.93, "top_and_bottom_have_opposite_spins": false}, "structure": {"cell": {"a": 5.283, "c": 6.056}, "sites": [["Tl", "1a", 0, 0, 0], ["Zn", "1d", "1/3", "2/3", 0.5], ["Cr", "1f", "2/3", "1/3", 0.5], ["F", "6l", 0.3824, 0.0167, 0.3232]], "relaxed_in": "r²SCAN+U (U = 1 eV on Cr)", "starting_structure": "a calculated one from the Alexandria database"}, "ground_state": {"method": "r²SCAN+U", "program": "our DFT code", "energy_above_hull_meV_per_atom": 20, "magnetic_order": "ferromagnetic", "kind_of_order_is_decided_in_this_method": false}, "notes_on_the_results": {"notes": ["The remaining notes are on the crystal's structure and ground state.", "The magnetic order is undecided, since the lowest states are too close to rank with confidence.", "The gap depends on the order: in r²SCAN+U and on the same k-points, another state, with opposed spins and no net moment, has a gap that is 0.27 eV wider."]}, "run_times": {"this_property": ["Our DFT code, r²SCAN+U single point with density of states (9 atoms, 144 k-points, 1,296-point k-mesh for the density of states, spin-polarised): 39 s on 16 vCPUs (Intel Xeon)."]}}